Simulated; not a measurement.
{"material": "amorphous Fe₆₅B₂₉P₆", "nominal_atomic_percent": {"B": 29.0, "Fe": 65.0, "P": 6.0}, "how_its_cells_were_made": "The learned potential PET-OMat-S 1.0 cooled 4 melts of about 100 atoms (starting temperature 2300 to 2500 K) at 64 to 68 K/ps, with its pressure corrected to DFT's, to 45% of their starting temperature, and then to 300 K in a few ps. VASP, in r²SCAN at one k-point, with collinear spin from a ferromagnetic start, then relaxed each glass's atoms and volume at 0 K. So fast a quench leaves more disorder than a real glass has, and the composition may really crystallise or unmix.", "cell": "Number 1 of 4. One cell's values scatter about the glass's.", "atoms_in_the_cell": {"B": 28, "Fe": 63, "P": 6}, "structure": {"method": "A learned potential's quench, relaxed in r²SCAN by VASP.", "cubic_cell_side_angstrom": 9.858, "positions_angstrom": {"B": [[2.88, 6.85, 5.79], [2.53, 2.76, 4.4], [4.45, 3.8, 7.16], [8.71, 3.6, 2.72], [2.4, 2.57, 2.5], [9.56, 6.32, 8.29], [1.13, 8.85, 0.39], [7.2, 2.81, 3.01], [6.85, 7.61, 9.13], [6.35, 6.67, 3.31], [6.67, 3.08, 5.61], [6.16, 6.32, 8.18], [6.0, 6.26, 0.19], [9.59, 9.62, 4.25], [2.65, 1.25, 5.25], [4.37, 3.32, 0.36], [4.31, 2.65, 8.65], [5.05, 5.4, 2.8], [9.83, 6.59, 6.6], [2.33, 6.02, 9.79], [4.37, 7.94, 5.78], [2.08, 7.74, 9.17], [0.18, 6.74, 2.37], [7.57, 0.75, 0.47], [8.0, 9.42, 1.64], [9.2, 1.3, 5.01], [3.41, 6.07, 2.62], [1.42, 7.71, 6.02]], "Fe": [[6.32, 4.54, 4.2], [3.23, 4.43, 8.7], [2.62, 8.87, 4.48], [5.25, 8.74, 4.01], [7.93, 7.31, 7.32], [3.91, 1.33, 3.5], [3.49, 8.97, 0.12], [4.4, 0.32, 5.97], [6.08, 1.97, 9.67], [4.45, 0.54, 8.41], [6.49, 6.84, 5.46], [8.57, 8.67, 9.58], [4.5, 5.93, 6.85], [2.32, 7.54, 1.71], [7.99, 2.87, 0.88], [5.28, 3.2, 2.23], [8.7, 1.25, 2.88], [6.82, 4.74, 6.77], [0.87, 2.64, 5.75], [6.33, 0.92, 2.27], [8.54, 9.45, 6.01], [9.69, 0.75, 0.56], [5.68, 4.39, 8.94], [4.31, 6.46, 4.37], [0.08, 8.79, 2.36], [5.43, 8.22, 7.59], [0.44, 8.22, 7.81], [5.85, 2.26, 7.26], [7.76, 7.25, 1.5], [6.76, 5.04, 1.73], [1.73, 6.43, 3.92], [8.27, 2.05, 6.73], [0.4, 6.92, 0.28], [4.17, 6.89, 9.13], [7.6, 8.67, 3.6], [3.48, 4.2, 3.42], [2.76, 4.59, 5.76], [1.82, 0.34, 8.74], [3.01, 8.46, 7.3], [1.08, 0.13, 6.13], [0.18, 2.34, 8.51], [2.3, 2.53, 9.84], [1.87, 6.22, 7.7], [9.24, 4.58, 7.18], [8.32, 5.83, 3.57], [6.7, 1.3, 4.65], [9.61, 7.62, 4.83], [6.98, 0.04, 8.14], [8.49, 3.42, 4.75], [0.88, 3.9, 3.6], [7.94, 5.62, 9.31], [4.61, 2.88, 5.24], [1.13, 1.26, 3.77], [2.91, 2.07, 7.2], [4.13, 1.33, 0.96], [9.27, 5.07, 1.51], [1.85, 4.94, 1.63], [5.05, 7.31, 1.84], [4.22, 5.2, 0.96], [2.0, 0.44, 1.73], [0.56, 4.6, 9.41], [0.52, 2.73, 1.53], [5.99, 9.09, 0.45]], "P": [[6.45, 9.14, 5.85], [1.5, 3.82, 7.54], [4.04, 9.28, 2.28], [7.75, 3.33, 8.54], [9.32, 0.32, 8.02], [9.82, 5.27, 5.14]]}}, "density": {"method": "The volume that VASP's r²SCAN gave after the learned potential's quench.", "known_error": "Against 31 measured amorphous metals it was 3% high on average, and its root-mean-square error in a change was 9%.", "g_per_cm3": 6.95}}